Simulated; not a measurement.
{"formula": "LaPtCuGa5", "space_group": "Imm2", "property": "relaxed structure and formation energy", "method": {"name": "r²SCAN", "program": "dft", "known_error": "On alloys and other crystals with few anions or none in our tests, it missed measured formation enthalpies by 0.05 eV per atom and volumes by 1.5% on average. Its competing phases and elements may have used any of our builds. Put on one zero, their energies agreed within 0.13 meV per atom in nine of ten, but about one magnetic run in fifty ended in another state."}, "notes": ["A learned potential took the relaxation's first steps, and DFT finished it. No distortion of lower symmetry was looked for, except any that an order of spins or orbitals brings, so the crystal may be unstable against one.", "The values with spin–orbit coupling rest on a further run, with no atom moved. All the others leave it out.", "The hull is built from a list of measured and predicted phases of these elements, in the same method. Most of those were relaxed by a learned potential and then loosely by DFT, which in a few left the potential's cell as it was.", "In our tests the cohesive energies of 22 transition metals missed by 0.4 eV per atom on average, and a compound carries its elements' errors in proportion.", "The states at the Fermi level are averaged over about 0.1 eV.", "A label such as Ga1 counts that element's sites, in the structure's order.", "The formation energy is relative to double hcp La, fcc Pt, fcc Cu and α-Ga.", "Our list of phases has no other structure of this formula, so none was compared."], "values": {"formation_energy_eV_per_atom": -0.569, "energy_above_hull_meV_per_atom": 65, "cohesive_energy_eV_per_atom": 4.03, "band_gap_eV": 0.0, "states_at_fermi_level_per_eV_per_atom": 0.36, "unenhanced_sommerfeld_coefficient_mJ_per_K2_per_mol_of_atoms": 0.86, "density_g_per_cm3": 8.58, "volume_Å3_per_atom": 18.06, "magnetic_order": "none", "formation_energy_with_spin_orbit_eV_per_atom": -0.564, "band_gap_with_spin_orbit_eV": 0.0, "states_at_fermi_level_with_spin_orbit_per_eV_per_atom": 0.36, "dimensions_of_bonding": 3, "is_polar": true, "nearest_neighbours_Å": {"Cu–Ga": 2.33, "Pt–Ga": 2.44, "La–Cu": 3.22}, "neighbours": {"La": "2 Cu at 3.22 Å, 14 Ga at 3.31 to 3.79 Å and 2 Pt at 3.36 Å", "Pt": "7 Ga (1 at 2.44, 2 at 2.50 and 4 at 2.63 Å) and 2 La at 3.36 Å", "Cu": "7 Ga (1 at 2.33, 2 at 2.41 and 4 at 2.65 Å) and 2 La at 3.22 Å", "Ga1": "1 Cu at 2.33 Å, 1 Pt at 2.44 Å (Cu–Ga–Pt 180°), 8 Ga (4 at 2.80 and 4 at 2.92 Å) and 2 La at 3.54 Å", "Ga2": "1 Pt at 2.50 Å, 2 Cu at 2.65 Å, 6 Ga at 2.67 to 3.03 Å and 3 La (2 at 3.36 and 1 at 3.72 Å)", "Ga3": "1 Cu at 2.41 Å, 2 Pt at 2.63 Å, 6 Ga at 2.74 to 3.03 Å and 3 La (2 at 3.31 and 1 at 3.79 Å)"}, "lowest_mixture_of_other_formulas": [{"formula": "LaPtGa6", "space_group": "P4/mmm", "share_of_atoms": 0.518, "formation_energy_eV_per_atom": -0.648, "structure_is_by_analogy": true}, {"formula": "LaPtGa3", "space_group": "Cmcm", "share_of_atoms": 0.301, "formation_energy_eV_per_atom": -0.922, "structure_is_by_analogy": true}, {"formula": "Cu9Ga4", "space_group": "P-43m", "share_of_atoms": 0.181, "formation_energy_eV_per_atom": -0.118, "structure_is_from": "the Materials Project"}], "energy_above_that_mixture_meV_per_atom": 65}, "structure": {"cell": {"a": 4.123, "b": 7.082, "c": 9.894}, "sites": [["La", "2a", 0, 0, 0], ["Pt", "2b", 0, 0.5, 0.2323], ["Cu", "2b", 0, 0.5, 0.7501], ["Ga", "2b", 0, 0.5, 0.986], ["Ga", "4d", 0, 0.1887, 0.3508], ["Ga", "4d", 0, 0.1934, 0.6433]], "relaxed_in": "r²SCAN", "before_relaxation": {"source": "a calculated one from the Open Quantum Materials Database", "space_group": "Imm2", "cell": {"a": 4.12, "b": 7.204, "c": 9.933}, "sites": [["La", "2a", 0, 0, 0], ["Pt", "2b", 0, 0.5, 0.2367], ["Cu", "2b", 0, 0.5, 0.7475], ["Ga", "2b", 0, 0.5, 0.9872], ["Ga", "4d", 0, 0.1891, 0.3524], ["Ga", "4d", 0, 0.1943, 0.6432]]}}, "notes_on_the_results": {"notes": ["No lower state came from starting with parallel spins."]}, "run_times": {"relaxation_and_ground_state": ["The learned potential PET-MAD, first guess at the structure, which DFT may not use (8 atoms): 11 s on 4 vCPUs (AMD EPYC).", "r²SCAN single point, 5 runs (8 atoms): from 12 s (72 k-points, spin-polarised) to 31 s (640 k-points) on 4 vCPUs (AMD EPYC), summing to 1.8 min.", "r²SCAN relaxation (8 atoms, 288 k-points, 5 steps): 11 s on 16 vCPUs (AMD EPYC).", "r²SCAN single point with band energies (8 atoms, 288 k-points, bands at 244 k-points): 16 s on 16 vCPUs (AMD EPYC).", "r²SCAN single point with density of states (8 atoms, 135 k-points, 1,080-point k-mesh for the density of states): 27 s on 4 vCPUs (AMD EPYC).", "r²SCAN+SOC single point with density of states (8 atoms, 135 k-points, 1,080-point k-mesh for the density of states): 31 s on 16 vCPUs (AMD EPYC).", "Together these used 25 vCPU-minutes."]}}